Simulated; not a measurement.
{"formula": "FeGaCl5", "space_group": "C2/c", "property": "relaxed structure and formation energy", "method": {"name": "r²SCAN+U+rVV10 (U = 2.5 eV on Fe)", "program": "dft", "known_error": "On oxides and halides with a U in our tests, it missed measured formation enthalpies by 0.03 eV per atom and volumes by 2% on average. Its competing phases and elements may have used any of our builds. Put on one zero, their energies agreed within 0.13 meV per atom in nine of ten, but about one magnetic run in fifty ended in another state."}, "notes": ["A learned potential took the relaxation's first steps, and DFT finished it. No distortion of lower symmetry was looked for, except any that an order of spins or orbitals brings, so the crystal may be unstable against one.", "The hull is built from a list of measured and predicted phases of these elements, in the same method. Most of those were relaxed by a learned potential and then loosely by DFT, which in a few left the potential's cell as it was.", "The energies of the metals with a U, and of O₂, F₂ and Cl₂, each have a shift that is fitted to measured formation enthalpies.", "A label such as Cl1 counts that element's sites, in the structure's order.", "The formation energy is relative to Fe's fitted energy, α-Ga and Cl₂'s fitted energy.", "Our list of phases has no other structure of this formula, so none was compared.", "In our tests on five chlorides and bromides, the gap in r²SCAN with a U was up to 1.5 eV too narrow.", "r²SCAN+U+rVV10 can choose the wrong magnetic order, or give one to a crystal that really has none."], "caution": "Some of these results are doubtful; see the notes after them.", "structure": {"cell": {"a": 7.948, "b": 10.96, "c": 8.755, "beta": 112.19}, "sites": [["Fe", "4a", 0, 0, 0], ["Ga", "4e", 0, 0.304, 0.25], ["Cl", "4e", 0, 0.9144, 0.25], ["Cl", "8f", 0.1564, 0.1931, 0.1431], ["Cl", "8f", 0.1768, 0.421, 0.4496]], "relaxed_in": "r²SCAN+U+rVV10 (U = 2.5 eV on Fe)", "before_relaxation": {"source": "a calculated one from the Alexandria database", "space_group": "C2/c", "cell": {"a": 8.003, "b": 11.371, "c": 8.929, "beta": 113.13}, "sites": [["Fe", "4a", 0, 0, 0], ["Ga", "4e", 0, 0.2995, 0.25], ["Cl", "4e", 0, 0.9265, 0.25], ["Cl", "8f", 0.1499, 0.1916, 0.1369], ["Cl", "8f", 0.1816, 0.4179, 0.4445]]}}, "values": {"formation_energy_eV_per_atom": -1.249, "energy_above_hull_meV_per_atom": 20, "band_gap_eV": 3.35, "gap_is_direct": false, "least_direct_gap_eV": 3.42, "density_g_per_cm3": 2.85, "volume_Å3_per_atom": 25.22, "magnetic_order": "antiferromagnetic", "kind_of_order_is_decided_in_this_method": true, "net_moment_μB_per_formula_unit": 0.0, "dimensions_of_bonding": 3, "is_polar": false, "nearest_neighbours_Å": {"Ga–Cl": 2.19, "Fe–Cl": 2.38}, "neighbours": {"Fe": "6 Cl (2 at 2.38, 2 at 2.53 and 2 at 2.59 Å) [FeCl₆ octahedron, angles 86 to 94°]", "Ga": "4 Cl at 2.19 Å [GaCl₄ tetrahedron, angles 106 to 112°]", "Cl1": "2 Fe at 2.38 Å (134° apart)", "Cl2": "1 Ga at 2.19 Å and 1 Fe at 2.53 Å (Ga–Cl–Fe 115°)", "Cl3": "1 Ga at 2.19 Å and 1 Fe at 2.59 Å (Ga–Cl–Fe 129°)"}, "shortest_distances_of_other_pairs_Å": {"Fe–Ga": 3.99}, "lowest_mixture_of_other_formulas": [{"formula": "FeGa2Cl8", "space_group": "C2/c", "share_of_atoms": 0.786, "formation_energy_eV_per_atom": -1.283, "structure_is_by_analogy": true}, {"formula": "FeCl2", "space_group": "C2/m", "share_of_atoms": 0.214, "formation_energy_eV_per_atom": -1.217, "structure_is_from": "the Materials Project"}], "energy_above_that_mixture_meV_per_atom": 20}, "notes_on_the_results": {"notes": ["Through its 6 Cl, Fe shares corners with 2 Fe (Fe–Cl–Fe 134°) and 4 Ga. Through its 4 Cl, Ga shares corners with 4 Fe.", "Occupations of the d shells' natural orbitals, out of 1 for each spin, with U = 2.5 eV on Fe: Fe, majority 1.00 × 4, 0.99 and minority 0.99, 0.15, 0.07, 0.04, 0.03.", "The electrons with a U may settle in several states, and this is the lowest that a search found in this cell.", "The band gap is indirect, from the zone-boundary point k = (0, 1, 0) to the zone-boundary point k = (0.5, 0.5, −0.5). The least direct gap lies at the zone-boundary point k = (0.5, 0.5, 0). Here k is in the reciprocal axes of the conventional cell."]}, "run_times": {"relaxation_and_ground_state": ["The learned potential PET-OMat, first guess at the structure, which DFT may not use (14 atoms): 11 s on 4 vCPUs (Intel Xeon).", "r²SCAN+U+rVV10 single point, 8 runs (14 atoms): from 9 s (30 k-points, light settings) to 47 s (30 k-points, spin-polarised) on 4 vCPUs (Intel Xeon), summing to 3.3 min.", "r²SCAN+U+rVV10 single point, 11 runs (spin-polarised): from 8 s (14 atoms, 42 k-points, light settings) to 73 s (14 atoms, 120 k-points) on 16 vCPUs, summing to 4.3 min.", "r²SCAN+U+rVV10 search for the lowest filling of the orbitals, 2 runs (14 atoms, spin-polarised, light settings): 65 s (8 k-points) and 2.0 min (9 k-points) on 4 vCPUs (Intel Xeon).", "r²SCAN+U+rVV10 relaxation (14 atoms, 30 k-points, spin-polarised, 6 steps): 33 s on 16 vCPUs (Intel Xeon).", "r²SCAN+U+rVV10 single point with band energies, 3 runs (14 atoms, 120 k-points, spin-polarised): from 16 s (bands at 77 k-points) to 33 s (bands at 34 k-points) on 16 vCPUs, summing to 77 s.", "Together these used 2.1 vCPU-hours."]}}